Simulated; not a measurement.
{"formula": "TbCoSi", "space_group": "Pnma", "property": "magnetic moments under pressure", "method": {"name": "r²SCAN, from cells of slightly less and more volume with the shape and atoms relaxed, at 0 K", "program": "our DFT code", "known_error": "In our tests of r²SCAN on three strongly magnetic metals, the net moment's fall with pressure was within 12% of the measured one in two of them, but three times too small in YFe₂, and in 29 crystals whose d ln m/d ln V was 1 or more, another meta-GGA found no magnetic order in half, and typically differed by a factor of two in the rest; none of those tests used our PAW files with 4f in the core."}, "notes": ["The remaining notes are on the crystal's structure and ground state.", "A real form can lie above another if it is made at high pressure or temperature. DFT can also misrank two forms, as r²SCAN puts rutile above anatase, and hcp Co above bcc.", "Tb is calculated as trivalent, with its 4f electrons held in the core, so their moment and levels are left out. Its PAW file is pslibrary's, regenerated with an added f projector that was set by agreement with VASP.", "r²SCAN puts the magnetic metals Cr, Fe and Co too low in energy beside many of their compounds, so one that has been made can seem unstable, most of all where that element is among its competing phases.", "r²SCAN can give a metal moments that are too large, or that the real one lacks, and can choose the wrong order."], "caution": "The crystal's structure or ground state is in some doubt; see the notes after the results.", "structure": {"cell": {"a": 7, "b": 4.243, "c": 6.739}, "sites": [["Tb", "4c", 0.0252, 0.25, 0.1864], ["Co", "4c", 0.3537, 0.25, 0.9304], ["Si", "4c", 0.1911, 0.25, 0.6087]], "relaxed_in": "r²SCAN", "starting_structure": "a calculated one from the Materials Project"}, "values": {"log_moment_slope_with_log_volume": 3.84, "hydrostatic_bulk_modulus_GPa": 91.2}, "ground_state": {"method": "r²SCAN", "program": "our DFT code", "energy_above_hull_meV_per_atom": 50, "magnetic_order_without_4f_moments": "antiferromagnetic"}, "notes_on_the_results": {"notes": ["With 2% less and more volume (steps of 0.02 in ln V), and the shape and atoms relaxed, in the same magnetic order, the pressure changes by +1.91 and −1.74 GPa, which is a bulk modulus of 91.2 GPa. Each 1% of volume changes a by 0.16%, b by 0.24% and c by 0.60%.", "The integral of the spin density's size, which is 0.44 μB per atom, changes by −7.95% when squeezed and by +7.41% when stretched, so d ln m/d ln V is 3.84.", "The remaining notes are on the crystal's structure and ground state.", "The crystal lies 50 meV per atom above another structure of this formula, one from the Materials Project in space group P4/nmm."]}, "run_times": {"this_property": ["Our DFT code, r²SCAN relaxation in a fixed cell, 8 runs (12 atoms, 450 k-points, spin-polarised): from 31 s (2 steps) to 1.8 min (3 steps) on 16 vCPUs, summing to 10 min."]}}